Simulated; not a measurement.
{"formula": "CH5N5O", "space_group": "Fdd2", "property": "orbital make-up of the electronic states", "method": {"name": "r²SCAN+rVV10, with Löwdin's projections of the states", "program": "our DFT code", "known_error": "In our tests on 61 crystals, our DFT code and VASP agreed within 0.05 eV on a centre and 1 point on a share nine times in ten, but another choice of orbitals often changes a share by 10 to 60% of itself, and typically moves a centre by 0.1 eV, or by 0.3 for an early metal's d and 0.7 for a metal's p."}, "notes": ["Our DFT code projects the states on free atoms' orbitals, made orthogonal by Löwdin's method, and our own script averages over energy, so counts and shares are approximate.", "A shell's centre is the mean energy of the middle 80% of its filled states, over all its element's atoms, and its marks are the means around their 10% and 90% points. Its count includes its share of the bonds, so a formally empty shell has one too.", "Energies are from the valence-band top, and states are counted down to −12 eV. A shell may have gaps between its marks, so its centre is a mean and needn't be a level. Weight in a distant band can pull a mark far out, and the centre too.", "The shares of the highest filled and the lowest empty state are means over any states that are degenerate with them. Those within 0.3 eV can differ, since a flatter band nearby can outweigh that state.", "The rest of the states lies in shells that aren't named, such as most elements' outer s, or in no orbital, as between the atoms.", "The remaining notes are on the crystal's structure and ground state.", "In a crystal of molecules, the gap in r²SCAN+rVV10 was typically 35 to 45% narrower than by G₀W₀ in our tests."], "caution": "Some of these results are doubtful; see the notes after them.", "structure": {"cell": {"a": 16.213, "b": 27.163, "c": 3.765}, "sites": [["C", "16b", 0.0151, 0.1425, 0], ["H", "16b", 0.0692, 0.2741, 0.5726], ["H", "16b", 0.0847, 0.2235, 0.8171], ["H", "16b", 0.0947, 0.0206, 0.5686], ["H", "16b", 0.1034, 0.4832, 0.714], ["H", "16b", 0.0962, 0.3801, 0.7783], ["O", "16b", 0.0199, 0.188, 0.0617], ["N", "16b", 0.0305, 0.4341, 0.5035], ["N", "16b", 0.037, 0.0679, 0.8221], ["N", "16b", 0.0455, 0.3882, 0.6179], ["N", "16b", 0.0674, 0.1138, 0.81], ["N", "16b", 0.1144, 0.2503, 0.6643]], "relaxed_in": "r²SCAN+rVV10", "starting_structure": "a calculated one from the Materials Cloud three-dimensional crystals database, as copied in the data set Massive Atomic Diversity"}, "values": {"filled_shells": {"C 2p": {"electrons_per_atom": 1.9, "centre_eV": -6.57, "lower_mark_eV": -11.4, "upper_mark_eV": -2.6}, "H 1s": {"electrons_per_atom": 0.5, "centre_eV": -7.8, "lower_mark_eV": -9.8, "upper_mark_eV": -6.3}, "O 2p": {"electrons_per_atom": 4.8, "centre_eV": -3.15, "lower_mark_eV": -7.1, "upper_mark_eV": -0.4}, "N 2p": {"electrons_per_atom": 3.6, "centre_eV": -5.45, "lower_mark_eV": -10.3, "upper_mark_eV": -1.2}}, "shares_within_0.3_eV_of_the_valence_band_top_percent": {"N 2p": 59, "O 2p": 35, "C 2p": 5, "the rest": 1}, "shares_within_0.3_eV_of_the_conduction_band_bottom_percent": {"N 2p": 93, "C 2p": 1, "the rest": 5}, "shares_of_the_highest_filled_state_percent": {"N 2p": 61, "O 2p": 32, "C 2p": 6, "the rest": 1}, "shares_of_the_lowest_empty_state_percent": {"N 2p": 91, "C 2p": 2, "H 1s": 1, "the rest": 6}}, "ground_state": {"method": "r²SCAN+rVV10", "program": "our DFT code", "energy_above_hull_meV_per_atom": 155, "magnetic_order": "none"}, "notes_on_the_results": {"notes": ["What a shell has below the lowest energy that is counted, as in the 2s bands of N, O and F, is left out, so its count can be short. That limit may run through a band here, so the marks and centres of C 2p and N 2p may depend on it."]}, "run_times": {"this_property": ["Our DFT code, r²SCAN+rVV10 single point with density of states (48 atoms, 7×7×7 k-mesh, 15×15×15 k-mesh for the density of states): 9.5 min on 16 vCPUs (Intel Xeon)."]}}